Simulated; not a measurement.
{"formula": "PaC", "space_group": "Fm-3m", "property": "plasma frequency and Fermi velocity", "method": {"name": "r²SCAN", "program": "The DFT code and BoltzTraP2 26.3.1", "known_error": "In our tests on 28 metals, its plasma frequencies missed the measured ones by 13% in the median and were mostly too high, most of all in the magnets Fe and FeSn, at 1.7 and 2.6 times the measured."}, "notes": ["BoltzTraP2 interpolated the bands from 195 irreducible k-points. The sums over the Fermi surface are at 300 K, without spin–orbit coupling. The plasma frequency is Drude's, unscreened. All electrons are taken to have one mean free path λ, which isn't calculated. Correlations that make electrons heavier are left out.", "In reality an actinide's 5f bands are much changed by spin–orbit coupling and by correlation, which are left out, so these figures are only a rough guide wherever those bands reach the Fermi level.", "The remaining notes are on the crystal's structure and ground state.", "Few compounds of Pa have been made, so a missing competing phase is likelier than usual.", "DFT can miss strong correlation in the 5f bands of protactinium, so the real states at the Fermi level may be quite different."], "values": {"plasma_frequency_eV": 5.64, "rms_fermi_velocity_1e5_m_per_s": 5.14, "resistivity_times_mean_free_path_1e-16_ohm_m2": 8.32}, "structure": {"cell": {"a": 5.086}, "sites": [["Pa", "4a", 0, 0, 0], ["C", "4b", 0.5, 0.5, 0.5]], "relaxed_in": "r²SCAN", "starting_structure": "a calculated one from the Materials Project"}, "ground_state": {"method": "r²SCAN", "program": "dft", "energy_above_hull_meV_per_atom": 0, "magnetic_order": "none"}, "run_times": {"this_property": ["r²SCAN single point with band energies, 3 runs (2 atoms, 11×11×11 k-mesh): from 3 s (bands at 84 k-points) to 4 s (bands at 320 k-points) on 4 vCPUs (AMD EPYC), summing to 10 s.", "BoltzTraP2, band interpolation and Boltzmann transport, 2 runs (2 atoms): 9 s (2 bands, 84 irreducible k-points) and 11 s (3 bands, 195 irreducible k-points) on 4 vCPUs (Intel Xeon).", "Together these used 2.0 vCPU-minutes."]}}